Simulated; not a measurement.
{"formula": "Ni2VGa", "space_group": "Fm-3m", "property": "relaxed structure and ground state", "method": {"name": "PBEsol", "program": "dft", "in_general": "The crystal is relaxed with density functional theory in a plane-wave PAW code, using PBEsol, a GGA functional, with spin. DFT starts from a learned potential's guess (PET-MAD or PET-OMat) where that lies near the starting structure, and from the starting structure too where the guess goes far. A few collinear magnetic orders are tried wherever a moment survives, and the relaxation keeps the starting symmetry unless such an order lowers it. All this is at 0 K, for perfectly ordered crystals, without zero-point energy, spin–orbit coupling, a Hubbard U or long-range dispersion forces."}, "structure": {"cell": {"a": 5.723}, "sites": [["Ni", "8c", 0.25, 0.25, 0.25], ["V", "4a", 0, 0, 0], ["Ga", "4b", 0.5, 0.5, 0.5]], "relaxed_in": "PBEsol", "starting_structure": "a measured one from the Crystallography Open Database", "before_relaxation": {"space_group": "Fm-3m", "cell": {"a": 5.806}, "sites": [["Ni", "8c", 0.25, 0.25, 0.25], ["V", "4a", 0, 0, 0], ["Ga", "4b", 0.5, 0.5, 0.5]]}}, "values": {"volume_Å3_per_atom": 11.71, "density_g_per_cm3": 8.44, "formation_energy_eV_per_atom": -0.316, "band_gap_eV": 0.0, "magnetic_order": "none"}, "measured": ["Measured at an unlisted temperature: a = 5.806 Å (Dopovidi Akademii Nauk Ukrains'koi RSR, page 1329, 1962; COD 1522462). The relaxed volume is 4.2% smaller."], "notes_on_the_results": {"notes": ["Relaxed Ni₂VGa: space group Fm-3m, 4 atoms in the primitive cell, 11.71 Å³ per atom, 8.44 g/cm³", "Neighbours: Ni has 4 V at 2.48 Å, 4 Ga at 2.48 Å and 6 Ni at 2.86 Å. V has 8 Ni at 2.48 Å and 6 Ga at 2.86 Å. Ga has 8 Ni at 2.48 Å and 6 V at 2.86 Å.", "Formation energy: −0.316 eV per atom, from ferromagnetic fcc Ni (space group Fm-3m), bcc V (space group Im-3m) and α-Ga (space group Cmce).", "Magnetism: no moments. No lower state came from starting with parallel or opposed spins.", "Band gap (PBEsol): none, so it is a metal. The density of states at the Fermi level, averaged over about 0.1 eV, is 0.84 per eV per atom."]}, "run_times": {"this_calculation": ["PBEsol single point, 13 runs: from 6 s (4 atoms, 6×6×6 k-mesh, spin-polarised) to 15 s (8 atoms, 432 k-points, spin-polarised, light settings) on 4 vCPUs (Intel Xeon), summing to 1.9 min.", "PBEsol relaxation, 2 runs (4 atoms): 10 s (9×9×9 k-mesh, 5 steps) and 15 s (17×17×17 k-mesh, 4 steps) on 4 vCPUs (Intel Xeon).", "PBEsol single point with band energies (4 atoms, 1,024 k-points, bands at 145 k-points): 10 s on 4 vCPUs (Intel Xeon).", "Together these used 10 vCPU-minutes."]}}